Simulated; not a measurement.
{"material": "amorphous SiSnO₄ on Ge", "family": "amorphous insulators on silicon, germanium and other cubic channels", "design": {"channel": "Ge", "host": "Si", "guest": "Sn", "share": 0.5, "nitrogen": 0}, "what": "one periodic stack of amorphous SiSnO₄ and Ge(001), with two interfaces", "formula": "Sn23Ge88O108Si23", "method": "A stack is periodic, with two abrupt interfaces on Ge(001), and has no native oxide, interlayer, hydrogen or fixed charge. The insulator has just enough extra anions to take the electrons of the faces' cut bonds. The insulator was melted and quenched between the faces by the learned potential PET-MAD, with every mass set to 25 u, under restraints that keep the channel whole, its back bonds free of anions, the anions apart and the film unpolarised. Then r²SCAN relaxed it for up to about eight steps at one k-point, with the channel's inner planes held, and lined up the two sides by the potentials at their atoms. The insulator's edges are medians over 6 cells of the glass alone, which PET-MAD quenched and r²SCAN relaxed. They are from PBE0 with 1/ε∞ of exact exchange, in one snapshot of PET-MAD's zero-point and 300 K vibrations. The channel's edges are HSE06's at r²SCAN's lattice, with the valence edge raised as spin–orbit coupling raises r²SCAN's. The code is our DFT code, but for the channel's lattice and spin–orbit shift and the glass's ε∞, which are VASP's.", "check_against_measurements": {"summary": "This method failed its check, against internal photoemission from one group on 12 channels and photoemission from seven groups on silicon. Between channels, a change in the insulator's conduction edge over the channel's valence edge was 0.68 eV off (root mean square), where 0.5 was allowed and predicting no change gives 0.70. A change of insulator was 0.69 eV off for electrons, against 0.64, and 0.87 for holes, against 0.92. Without silica, both were about twice as far off as predicting no change. Against internal photoemission, the conduction edges of insulators other than silica lay 0.5 eV too low on silicon, on average, and 0.5 eV too high on germanium. Barriers for holes were 0.7 eV too high on average, and Al₂O₃'s and HfO₂'s on silicon 0.9 to 2.3 eV too high. Nine of the alloy channels weren't compared, SiGe among them. The channel's gap, which the barrier for electrons subtracts, is unchecked, as are the density, the permittivity and the bonds.", "properties": {}}, "caveats": ["The potential feels no long-range field, and it sets where the ions near the interface end up, and so the interface's dipole. Melting eight pairs again in r²SCAN moved their mean barriers by up to 0.7 eV, and the standard errors leave that out.", "A stack has a gap if r²SCAN gives it over 0.3 eV at its one k-point. The others are averaged in, and the mean is unsound if they are the majority.", "By our own rule, a cell is partly crystallised if its cations' strongest Bragg peak is over half a perfect crystal's. Glassy ones have 0.15 to 0.4 of it, and some lie between.", "The hybrid's gaps of these glasses can miss those of real films by about 2 eV either way. Silica's is 9.9 eV against a measured 8.9 (Afanas'ev and Stesmans, 2000)."], "this_stack": {"electron_barrier_ev": null, "hole_barrier_ev": null, "r2scan_gap_at_one_k_point_ev": 0.104}, "mean_of_all_stacks": {"electron_barrier_ev": null, "hole_barrier_ev": null, "percent_with_a_gap": 30.0}, "partly_crystallised": false, "strongest_bragg_peak_of_the_cations": 0.201, "mean_atom_of_the_channel_faces": {"bonds_to_insulator_anions": 2.188, "bonds_to_insulator_cations": 0.0, "bonds_along_the_face": 0.0, "share_with_under_four_bonds": 0.0}, "largest_force_left_ev_angstrom": 0.057, "quench_ps": 13.8, "structure_from_learned_potential": {"lattice_angstrom": [[11.361, 0.0, 0.0], [0.0, 11.361, 0.0], [0.0, 0.0, 34.411]], "sites_fractional": [["Ge", 0.02, 0.9807, 0.4151], ["Ge", 0.3076, 0.3068, 0.42], ["Ge", 0.9636, 0.47, 0.4102], ["Ge", 0.2455, 0.7322, 0.4012], ["Ge", 0.5106, 0.038, 0.423], ["Ge", 0.7365, 0.2525, 0.4238], ["Ge", 0.5086, 0.5072, 0.3974], ["Ge", 0.7055, 0.7114, 0.4126], ["Ge", 0.132, 0.3763, 0.377], ["Ge", 0.377, 0.1364, 0.3757], ["Ge", 0.1241, 0.8704, 0.3656], ["Ge", 0.3779, 0.6261, 0.3605], ["Ge", 0.6346, 0.361, 0.3695], ["Ge", 0.8774, 0.1262, 0.3815], ["Ge", 0.6154, 0.8826, 0.3781], ["Ge", 0.8647, 0.6226, 0.371], ["Ge", 0.0029, 0.2459, 0.3349], ["Ge", 0.2535, 0.0061, 0.3315], ["Ge", 0.9927, 0.7456, 0.3294], ["Ge", 0.2446, 0.494, 0.3291], ["Ge", 0.4992, 0.2473, 0.3301], ["Ge", 0.7531, 0.0005, 0.3354], ["Ge", 0.5062, 0.7623, 0.3292], ["Ge", 0.749, 0.4959, 0.3292], ["Ge", 0.125, 0.125, 0.2889], ["Ge", 0.375, 0.375, 0.2889], ["Ge", 0.125, 0.625, 0.2889], ["Ge", 0.375, 0.875, 0.2889], ["Ge", 0.625, 0.125, 0.2889], ["Ge", 0.875, 0.375, 0.2889], ["Ge", 0.625, 0.625, 0.2889], ["Ge", 0.875, 0.875, 0.2889], ["Ge", 0.0, 0.0, 0.2476], ["Ge", 0.25, 0.25, 0.2476], ["Ge", 0.0, 0.5, 0.2476], ["Ge", 0.25, 0.75, 0.2476], ["Ge", 0.5, 0.0, 0.2476], ["Ge", 0.75, 0.25, 0.2476], ["Ge", 0.5, 0.5, 0.2476], ["Ge", 0.75, 0.75, 0.2476], ["Ge", 0.125, 0.375, 0.2063], ["Ge", 0.375, 0.125, 0.2063], ["Ge", 0.125, 0.875, 0.2063], ["Ge", 0.375, 0.625, 0.2063], ["Ge", 0.625, 0.375, 0.2063], ["Ge", 0.875, 0.125, 0.2063], ["Ge", 0.625, 0.875, 0.2063], ["Ge", 0.875, 0.625, 0.2063], ["Ge", 0.0, 0.25, 0.1651], ["Ge", 0.25, 0.0, 0.1651], ["Ge", 0.0, 0.75, 0.1651], ["Ge", 0.25, 0.5, 0.1651], ["Ge", 0.5, 0.25, 0.1651], ["Ge", 0.75, 0.0, 0.1651], ["Ge", 0.5, 0.75, 0.1651], ["Ge", 0.75, 0.5, 0.1651], ["Ge", 0.125, 0.125, 0.1238], ["Ge", 0.375, 0.375, 0.1238], ["Ge", 0.125, 0.625, 0.1238], ["Ge", 0.375, 0.875, 0.1238], ["Ge", 0.625, 0.125, 0.1238], ["Ge", 0.875, 0.375, 0.1238], ["Ge", 0.625, 0.625, 0.1238], ["Ge", 0.875, 0.875, 0.1238], ["Ge", 0.0043, 0.9957, 0.08], ["Ge", 0.2486, 0.2548, 0.0814], ["Ge", 0.0064, 0.4978, 0.0846], ["Ge", 0.2505, 0.7524, 0.0796], ["Ge", 0.4982, 0.0015, 0.0811], ["Ge", 0.7529, 0.2496, 0.0821], ["Ge", 0.5004, 0.4978, 0.0824], ["Ge", 0.7493, 0.7556, 0.0831], ["Ge", 0.1513, 0.4051, 0.0419], ["Ge", 0.3641, 0.1223, 0.0387], ["Ge", 0.1198, 0.8682, 0.0345], ["Ge", 0.381, 0.6255, 0.0402], ["Ge", 0.6059, 0.3552, 0.0413], ["Ge", 0.9, 0.1407, 0.0402], ["Ge", 0.6399, 0.8905, 0.041], ["Ge", 0.8768, 0.6239, 0.0477], ["Ge", 0.005, 0.3045, 0.0019], ["Ge", 0.2185, 0.0223, 0.9924], ["Ge", 0.9991, 0.7168, 0.9974], ["Ge", 0.2471, 0.559, 0.9863], ["Ge", 0.5062, 0.1851, 0.9878], ["Ge", 0.7482, 0.0468, 0.0009], ["Ge", 0.5154, 0.7576, 0.0032], ["Ge", 0.7647, 0.4734, 0.0142], ["Sn", 0.2053, 0.272, 0.6209], ["O", 0.5275, 0.8079, 0.6272], ["O", 0.7073, 0.7679, 0.5468], ["O", 0.1655, 0.6526, 0.6911], ["O", 0.2908, 0.9938, 0.9453], ["Si", 0.1035, 0.8889, 0.8736], ["O", 0.4111, 0.8603, 0.9851], ["O", 0.0914, 0.5102, 0.5243], ["Si", 0.5356, 0.2947, 0.7708], ["Sn", 0.7451, 0.4276, 0.6686], ["O", 0.1999, 0.7566, 0.4992], ["Sn", 0.196, 0.1482, 0.9101], ["O", 0.6049, 0.9612, 0.5154], ["Si", 0.3791, 0.5146, 0.8589], ["Sn", 0.7766, 0.6509, 0.5808], ["O", 0.9658, 0.768, 0.7036], ["O", 0.4298, 0.2027, 0.5319], ["O", 0.9512, 0.7326, 0.4994], ["Si", 0.8845, 0.7945, 0.912], ["O", 0.7968, 0.9264, 0.6816], ["O", 0.7574, 0.3039, 0.472], ["O", 0.0659, 0.4102, 0.8013], ["O", 0.9152, 0.276, 0.5644], ["O", 0.421, 0.0157, 0.4664], ["O", 0.1364, 0.4053, 0.584], ["Si", 0.7197, 0.9081, 0.5363], ["Sn", 0.8277, 0.9563, 0.6247], ["O", 0.8287, 0.5673, 0.6821], ["O", 0.1538, 0.6357, 0.4278], ["Sn", 0.9525, 0.1765, 0.6663], ["O", 0.4891, 0.8969, 0.9087], ["O", 0.1319, 0.0144, 0.4498], ["O", 0.6277, 0.088, 0.8716], ["O", 0.1281, 0.7695, 0.7576], ["O", 0.3077, 0.4101, 0.5301], ["O", 0.282, 0.6674, 0.9507], ["O", 0.9699, 0.8864, 0.89], ["O", 0.5191, 0.3914, 0.5014], ["Si", 0.1768, 0.5002, 0.8048], ["O", 0.899, 0.2807, 0.7693], ["Si", 0.7983, 0.258, 0.5922], ["O", 0.1246, 0.6269, 0.8178], ["O", 0.5215, 0.2645, 0.8164], ["O", 0.3606, 0.1685, 0.8919], ["O", 0.8975, 0.6647, 0.8932], ["O", 0.1103, 0.8559, 0.8278], ["O", 0.1889, 0.141, 0.5843], ["Sn", 0.413, 0.0392, 0.7571], ["Sn", 0.8819, 0.9628, 0.7438], ["Sn", 0.6807, 0.3624, 0.5186], ["O", 0.1009, 0.8638, 0.5768], ["O", 0.0891, 0.5908, 0.9862], ["O", 0.3012, 0.8796, 0.6164], ["Si", 0.1652, 0.0311, 0.7017], ["O", 0.6725, 0.3119, 0.7568], ["Sn", 0.9593, 0.4439, 0.5641], ["O", 0.7446, 0.558, 0.9721], ["Si", 0.9761, 0.4001, 0.7647], ["Si", 0.1045, 0.767, 0.7112], ["O", 0.1318, 0.5565, 0.9026], ["O", 0.7523, 0.7466, 0.4595], ["Sn", 0.4732, 0.135, 0.8514], ["O", 0.4169, 0.7875, 0.5607], ["O", 0.9718, 0.508, 0.459], ["O", 0.7501, 0.7692, 0.7434], ["O", 0.2506, 0.6093, 0.5694], ["Sn", 0.0412, 0.4114, 0.9068], ["O", 0.3185, 0.2719, 0.4698], ["O", 0.1756, 0.7908, 0.8982], ["O", 0.8242, 0.9231, 0.504], ["O", 0.5172, 0.0511, 0.9583], ["O", 0.4841, 0.2863, 0.9503], ["Sn", 0.0774, 0.6329, 0.48], ["O", 0.4011, 0.4316, 0.4253], ["O", 0.6356, 0.601, 0.7714], ["Sn", 0.6523, 0.9697, 0.912], ["Si", 0.4302, 0.4135, 0.9395], ["O", 0.8245, 0.286, 0.6968], ["O", 0.1331, 0.1257, 0.9661], ["O", 0.3348, 0.8232, 0.4304], ["O", 0.8032, 0.3815, 0.6172], ["O", 0.2914, 0.9579, 0.5269], ["O", 0.9247, 0.7838, 0.958], ["O", 0.5214, 0.5112, 0.9556], ["Sn", 0.4545, 0.0338, 0.5294], ["O", 0.4347, 0.661, 0.7577], ["O", 0.8697, 0.3473, 0.4059], ["O", 0.0595, 0.3294, 0.9556], ["O", 0.6451, 0.5971, 0.6162], ["O", 0.4367, 0.5976, 0.6493], ["O", 0.8664, 0.372, 0.9956], ["O", 0.9309, 0.8701, 0.4366], ["O", 0.7694, 0.1037, 0.74], ["Sn", 0.8064, 0.741, 0.6837], ["Sn", 0.2418, 0.7809, 0.5568], ["O", 0.7692, 0.018, 0.9517], ["Sn", 0.161, 0.9911, 0.6111], ["O", 0.7503, 0.8318, 0.9021], ["O", 0.684, 0.2535, 0.5642], ["O", 0.8119, 0.1547, 0.6264], ["Si", 0.4348, 0.8734, 0.5983], ["O", 0.4242, 0.4255, 0.8924], ["O", 0.8769, 0.4387, 0.8932], ["O", 0.2524, 0.0557, 0.7373], ["O", 0.3024, 0.4313, 0.9605], ["O", 0.5997, 0.6021, 0.4258], ["Sn", 0.4307, 0.4253, 0.6522], ["O", 0.8135, 0.7761, 0.6245], ["O", 0.2067, 0.0908, 0.6604], ["O", 0.0511, 0.2998, 0.6462], ["O", 0.9909, 0.0217, 0.6334], ["O", 0.7841, 0.4918, 0.5417], ["Si", 0.6338, 0.5935, 0.9456], ["O", 0.5817, 0.3793, 0.6741], ["O", 0.4158, 0.0202, 0.8129], ["O", 0.4797, 0.5476, 0.8273], ["O", 0.336, 0.637, 0.8776], ["O", 0.479, 0.0023, 0.5859], ["O", 0.8946, 0.5144, 0.7591], ["Sn", 0.2614, 0.9176, 0.4719], ["O", 0.615, 0.1442, 0.4371], ["Si", 0.2106, 0.4861, 0.5524], ["O", 0.1214, 0.2796, 0.8819], ["O", 0.758, 0.9835, 0.5744], ["O", 0.7807, 0.5581, 0.8353], ["O", 0.1526, 0.019, 0.8767], ["Si", 0.8086, 0.5593, 0.8808], ["O", 0.0298, 0.0865, 0.7104], ["Sn", 0.1802, 0.4939, 0.7118], ["O", 0.5918, 0.7244, 0.9592], ["Si", 0.3957, 0.3182, 0.5077], ["Si", 0.4246, 0.9437, 0.9472], ["Si", 0.8661, 0.8193, 0.4754], ["O", 0.4731, 0.196, 0.7437], ["O", 0.6558, 0.1768, 0.0018], ["O", 0.6186, 0.7015, 0.6845], ["Si", 0.0712, 0.7486, 0.8005], ["O", 0.9292, 0.7486, 0.799], ["O", 0.2743, 0.3971, 0.6765], ["O", 0.505, 0.9142, 0.7324], ["Sn", 0.5695, 0.756, 0.7389], ["Si", 0.5006, 0.553, 0.7812], ["O", 0.1571, 0.8898, 0.693], ["O", 0.4799, 0.4249, 0.7619], ["Si", 0.5531, 0.676, 0.642], ["O", 0.2706, 0.4523, 0.8361], ["O", 0.9381, 0.5948, 0.5897], ["O", 0.6795, 0.5766, 0.9017], ["O", 0.0506, 0.3884, 0.7242], ["Sn", 0.8058, 0.6356, 0.7858], ["Si", 0.7876, 0.2411, 0.7431], ["O", 0.371, 0.3223, 0.6116], ["O", 0.2442, 0.5113, 0.7636], ["Si", 0.2266, 0.6616, 0.907]]}, "structure_after_r2scan": {"lattice_angstrom": [[11.361, 0.0, 0.0], [0.0, 11.361, 0.0], [0.0, 0.0, 34.411]], "sites_fractional": [["Ge", 0.022, 0.9705, 0.4155], ["Ge", 0.3069, 0.3032, 0.4184], ["Ge", 0.9595, 0.4689, 0.4085], ["Ge", 0.2471, 0.7248, 0.4016], ["Ge", 0.513, 0.0357, 0.421], ["Ge", 0.7438, 0.2426, 0.4213], ["Ge", 0.5083, 0.504, 0.3996], ["Ge", 0.7052, 0.7082, 0.4124], ["Ge", 0.1304, 0.3741, 0.3772], ["Ge", 0.3772, 0.135, 0.3748], ["Ge", 0.127, 0.8648, 0.3656], ["Ge", 0.3796, 0.6212, 0.3607], ["Ge", 0.6342, 0.3592, 0.3704], ["Ge", 0.8788, 0.1133, 0.3809], ["Ge", 0.6143, 0.8776, 0.3779], ["Ge", 0.8633, 0.6222, 0.3701], ["Ge", 0.0019, 0.2426, 0.3355], ["Ge", 0.253, 0.0044, 0.3312], ["Ge", 0.9918, 0.7447, 0.3292], ["Ge", 0.2431, 0.4914, 0.3292], ["Ge", 0.4996, 0.2479, 0.33], ["Ge", 0.7508, 0.9963, 0.335], ["Ge", 0.5047, 0.7601, 0.3292], ["Ge", 0.7465, 0.4943, 0.3293], ["Ge", 0.125, 0.125, 0.2889], ["Ge", 0.375, 0.375, 0.2889], ["Ge", 0.125, 0.625, 0.2889], ["Ge", 0.375, 0.875, 0.2889], ["Ge", 0.625, 0.125, 0.2889], ["Ge", 0.875, 0.375, 0.2889], ["Ge", 0.625, 0.625, 0.2889], ["Ge", 0.875, 0.875, 0.2889], ["Ge", 0.0, 0.0, 0.2476], ["Ge", 0.25, 0.25, 0.2476], ["Ge", 0.0, 0.5, 0.2476], ["Ge", 0.25, 0.75, 0.2476], ["Ge", 0.5, 0.0, 0.2476], ["Ge", 0.75, 0.25, 0.2476], ["Ge", 0.5, 0.5, 0.2476], ["Ge", 0.75, 0.75, 0.2476], ["Ge", 0.125, 0.375, 0.2063], ["Ge", 0.375, 0.125, 0.2063], ["Ge", 0.125, 0.875, 0.2063], ["Ge", 0.375, 0.625, 0.2063], ["Ge", 0.625, 0.375, 0.2063], ["Ge", 0.875, 0.125, 0.2063], ["Ge", 0.625, 0.875, 0.2063], ["Ge", 0.875, 0.625, 0.2063], ["Ge", 0.0, 0.25, 0.1651], ["Ge", 0.25, 0.0, 0.1651], ["Ge", 0.0, 0.75, 0.1651], ["Ge", 0.25, 0.5, 0.1651], ["Ge", 0.5, 0.25, 0.1651], ["Ge", 0.75, 0.0, 0.1651], ["Ge", 0.5, 0.75, 0.1651], ["Ge", 0.75, 0.5, 0.1651], ["Ge", 0.125, 0.125, 0.1238], ["Ge", 0.375, 0.375, 0.1238], ["Ge", 0.125, 0.625, 0.1238], ["Ge", 0.375, 0.875, 0.1238], ["Ge", 0.625, 0.125, 0.1238], ["Ge", 0.875, 0.375, 0.1238], ["Ge", 0.625, 0.625, 0.1238], ["Ge", 0.875, 0.875, 0.1238], ["Ge", 0.0049, 0.993, 0.0811], ["Ge", 0.2491, 0.2554, 0.0813], ["Ge", 0.0035, 0.4991, 0.0833], ["Ge", 0.25, 0.7533, 0.0797], ["Ge", 0.4975, 0.0008, 0.082], ["Ge", 0.749, 0.2505, 0.0823], ["Ge", 0.4956, 0.4995, 0.0835], ["Ge", 0.7466, 0.759, 0.0845], ["Ge", 0.1467, 0.3985, 0.0397], ["Ge", 0.3672, 0.1229, 0.0394], ["Ge", 0.1165, 0.8673, 0.0337], ["Ge", 0.3778, 0.6228, 0.04], ["Ge", 0.595, 0.3541, 0.0428], ["Ge", 0.8928, 0.1323, 0.0422], ["Ge", 0.6361, 0.889, 0.0415], ["Ge", 0.8679, 0.6277, 0.0475], ["Ge", 0.9927, 0.2926, 0.0051], ["Ge", 0.2178, 0.0285, 0.9951], ["Ge", 0.9946, 0.7136, 0.9982], ["Ge", 0.2414, 0.5466, 0.9889], ["Ge", 0.5081, 0.1849, 0.9892], ["Ge", 0.7448, 0.0409, 0.0021], ["Ge", 0.5178, 0.7492, 0.0053], ["Ge", 0.7535, 0.4725, 0.0177], ["Sn", 0.2012, 0.2662, 0.6167], ["O", 0.5414, 0.805, 0.625], ["O", 0.7087, 0.7576, 0.5444], ["O", 0.1666, 0.6424, 0.693], ["O", 0.288, 0.99, 0.9476], ["Si", 0.0923, 0.8754, 0.8751], ["O", 0.4105, 0.8452, 0.9846], ["O", 0.0927, 0.4952, 0.5185], ["Si", 0.5294, 0.2697, 0.7682], ["Sn", 0.7415, 0.4101, 0.6665], ["O", 0.1876, 0.7578, 0.4964], ["Sn", 0.1982, 0.1321, 0.9108], ["O", 0.6081, 0.9517, 0.5142], ["Si", 0.359, 0.4992, 0.8584], ["Sn", 0.7822, 0.6393, 0.5768], ["O", 0.9602, 0.7448, 0.7046], ["O", 0.4303, 0.1938, 0.5312], ["O", 0.9412, 0.7146, 0.504], ["Si", 0.8743, 0.7849, 0.9124], ["O", 0.7965, 0.9075, 0.6797], ["O", 0.7714, 0.2843, 0.4708], ["O", 0.0455, 0.3974, 0.8004], ["O", 0.9217, 0.2646, 0.564], ["O", 0.424, 0.012, 0.4652], ["O", 0.137, 0.3936, 0.5789], ["Si", 0.722, 0.8985, 0.5354], ["Sn", 0.8334, 0.9391, 0.6234], ["O", 0.8281, 0.5498, 0.6774], ["O", 0.1574, 0.6246, 0.428], ["Sn", 0.9563, 0.1623, 0.6641], ["O", 0.4847, 0.8908, 0.9104], ["O", 0.1366, 0.02, 0.4478], ["O", 0.6258, 0.0736, 0.8723], ["O", 0.121, 0.759, 0.7588], ["O", 0.3129, 0.4002, 0.5268], ["O", 0.2742, 0.653, 0.9515], ["O", 0.9596, 0.8803, 0.8918], ["O", 0.5241, 0.376, 0.498], ["Si", 0.1583, 0.483, 0.8066], ["O", 0.8929, 0.2601, 0.7655], ["Si", 0.8012, 0.2424, 0.5898], ["O", 0.1081, 0.6117, 0.8176], ["O", 0.5196, 0.24, 0.8138], ["O", 0.3556, 0.1577, 0.8881], ["O", 0.8896, 0.6589, 0.8908], ["O", 0.0928, 0.8404, 0.8292], ["O", 0.1931, 0.1229, 0.5861], ["Sn", 0.4062, 0.0148, 0.7575], ["Sn", 0.8732, 0.9464, 0.741], ["Sn", 0.6844, 0.3418, 0.5149], ["O", 0.119, 0.848, 0.5828], ["O", 0.083, 0.5864, 0.9883], ["O", 0.3233, 0.8938, 0.6288], ["Si", 0.1563, 0.0181, 0.7044], ["O", 0.6648, 0.2907, 0.7531], ["Sn", 0.9594, 0.4318, 0.5565], ["O", 0.7458, 0.509, 0.9679], ["Si", 0.9615, 0.3851, 0.7625], ["Si", 0.0987, 0.7536, 0.7124], ["O", 0.1174, 0.5415, 0.9062], ["O", 0.7545, 0.752, 0.4584], ["Sn", 0.4728, 0.1146, 0.8507], ["O", 0.4069, 0.7801, 0.5667], ["O", 0.9578, 0.5113, 0.4573], ["O", 0.7385, 0.7457, 0.7401], ["O", 0.2475, 0.5997, 0.563], ["Sn", 0.0257, 0.397, 0.9102], ["O", 0.3217, 0.2572, 0.4677], ["O", 0.1615, 0.7754, 0.8995], ["O", 0.8311, 0.9173, 0.505], ["O", 0.5146, 0.0432, 0.9609], ["O", 0.4745, 0.2744, 0.9491], ["Sn", 0.0694, 0.6303, 0.4774], ["O", 0.3976, 0.429, 0.4267], ["O", 0.6145, 0.5878, 0.7716], ["Sn", 0.6479, 0.9619, 0.9148], ["Si", 0.4216, 0.4031, 0.9387], ["O", 0.8194, 0.2668, 0.6938], ["O", 0.1412, 0.1386, 0.9675], ["O", 0.3366, 0.8142, 0.4316], ["O", 0.7902, 0.3643, 0.6147], ["O", 0.2963, 0.9442, 0.5247], ["O", 0.9134, 0.7681, 0.9579], ["O", 0.513, 0.5015, 0.9543], ["Sn", 0.4579, 0.0256, 0.5273], ["O", 0.4196, 0.6255, 0.7468], ["O", 0.8619, 0.3514, 0.4034], ["O", 0.9666, 0.3199, 0.9562], ["O", 0.647, 0.5895, 0.6105], ["O", 0.4349, 0.5947, 0.6415], ["O", 0.8698, 0.3727, 0.0245], ["O", 0.9601, 0.8499, 0.4427], ["O", 0.7607, 0.0839, 0.7369], ["Sn", 0.8041, 0.7219, 0.6814], ["Sn", 0.2415, 0.7719, 0.5518], ["O", 0.7689, 0.0046, 0.9533], ["Sn", 0.1738, 0.9773, 0.6166], ["O", 0.7403, 0.8224, 0.9029], ["O", 0.6918, 0.2308, 0.5598], ["O", 0.8185, 0.1391, 0.6239], ["Si", 0.4367, 0.8737, 0.6013], ["O", 0.4146, 0.4149, 0.8914], ["O", 0.8745, 0.4321, 0.886], ["O", 0.2417, 0.034, 0.7411], ["O", 0.2949, 0.4198, 0.9604], ["O", 0.6004, 0.6001, 0.4276], ["Sn", 0.4245, 0.4251, 0.651], ["O", 0.8236, 0.7592, 0.6223], ["O", 0.1986, 0.0837, 0.6648], ["O", 0.0521, 0.2897, 0.6449], ["O", 0.9955, 0.0045, 0.6334], ["O", 0.7852, 0.475, 0.5375], ["Si", 0.635, 0.5717, 0.9468], ["O", 0.5746, 0.3804, 0.6738], ["O", 0.4175, 0.9957, 0.8129], ["O", 0.4474, 0.5309, 0.8225], ["O", 0.3173, 0.6219, 0.8771], ["O", 0.481, 0.9969, 0.5836], ["O", 0.8672, 0.4896, 0.7571], ["Sn", 0.2627, 0.9201, 0.4689], ["O", 0.6176, 0.1395, 0.436], ["Si", 0.2113, 0.4744, 0.5471], ["O", 0.1169, 0.2682, 0.8887], ["O", 0.7566, 0.9697, 0.5747], ["O", 0.7601, 0.5571, 0.8342], ["O", 0.1479, 0.0037, 0.8778], ["Si", 0.8011, 0.5527, 0.8789], ["O", 0.0195, 0.0735, 0.7115], ["Sn", 0.1788, 0.4842, 0.7141], ["O", 0.6091, 0.7009, 0.966], ["Si", 0.3988, 0.306, 0.5046], ["Si", 0.4216, 0.9369, 0.9493], ["Si", 0.871, 0.8098, 0.4774], ["O", 0.4688, 0.168, 0.7417], ["O", 0.6608, 0.1745, 0.9986], ["O", 0.617, 0.6816, 0.6802], ["Si", 0.0578, 0.7348, 0.8008], ["O", 0.917, 0.7315, 0.7953], ["O", 0.2755, 0.3944, 0.6783], ["O", 0.4937, 0.8861, 0.7329], ["Sn", 0.5576, 0.7276, 0.7343], ["Si", 0.4793, 0.5292, 0.7771], ["O", 0.1447, 0.878, 0.6935], ["O", 0.4703, 0.3979, 0.7595], ["Si", 0.5557, 0.6682, 0.6362], ["O", 0.2453, 0.4331, 0.8394], ["O", 0.94, 0.5759, 0.586], ["O", 0.6756, 0.5678, 0.902], ["O", 0.0418, 0.3844, 0.723], ["Sn", 0.7905, 0.6197, 0.7836], ["Si", 0.7806, 0.2213, 0.7396], ["O", 0.3648, 0.3218, 0.6105], ["O", 0.2359, 0.4904, 0.767], ["Si", 0.2135, 0.6464, 0.909]]}, "definitions": "The barrier for holes is the channel's valence edge less the insulator's, and that for electrons is the insulator's conduction edge less the channel's. By our own rule, the glass's valence edge passes over one filled level for every 20 anions, which in oxides usually puts it 0.2 to 0.7 eV under the highest, and with nitrogen can put it further. Its conduction edge passes over up to as many empty levels that are spread over fewer than ten atoms.", "notes_on_the_results": {"why_null": "Most of this design's stacks have no gap, so charge can cross their interfaces and pin the line-up. The mean barriers are left null, as are those of each stack with no gap."}, "run_times": ["r²SCAN and HSE06 on the channel's crystal in our DFT code (8 atoms): 44 s on 16 vCPUs (Intel Xeon).", "melt, quench and vibrations of the glass with PET-MAD, 6 runs (114 atoms): 2,376 to 2,597 s each on 4 vCPUs (AMD EPYC).", "r²SCAN relaxation of the glass in our DFT code, 6 runs (114 atoms): 171 to 1,532 s each on 16 vCPUs (AMD EPYC, Intel Xeon).", "levels of the glass in our DFT code, once with HSE06 and twice with dielectric-dependent PBE0, 6 runs (114 atoms): 334 to 746 s each on 16 vCPUs (AMD EPYC, Intel Xeon).", "melt and quench of the insulator on the channel with PET-MAD, 10 runs (242 atoms): 698 to 1,727 s each on 16 vCPUs (AMD EPYC, Intel Xeon).", "r²SCAN relaxation of the stack in our DFT code, 10 runs (242 atoms): 333 to 1,221 s each on 16 vCPUs (AMD EPYC, Intel Xeon)."]}